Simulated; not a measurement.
{"formula": "TaNbV2O6", "space_group": "R3", "property": "effective masses", "method": {"name": "r²SCAN+U without spin–orbit coupling or phonons, as the bare bands' conductivity masses, averaged over each edge's carriers at 300 K", "program": "The DFT code and BoltzTraP2 26.3.1"}, "notes": ["A carrier's mass is the harmonic mean over directions.", "The distance to the next band is the least at one k-point, among the states within 0.1 eV of the edge.", "The masses are averaged over magnetic domains.", "Spin–orbit coupling on its heavy atoms can change the masses markedly.", "The moments are held in their order, which a real crystal may have lost at 300 K. Another order, even of nearly the same energy, can halve or double a heavy mass.", "These masses can depend strongly on the U, and with the same U two codes differed by a quarter in one of our tests. Real carriers in such a crystal may hop as small polarons, which are left out.", "The remaining notes are on the crystal's structure and ground state.", "r²SCAN+U can choose the wrong magnetic order, or give one to a crystal that really has none."], "caution": "Some of these results are doubtful; see the notes after them.", "values": {"electron_mass_mₑ": 3.9, "electron_masses_by_direction_mₑ": {"in the ab plane": 5.6, "along c": 2.5}, "electron_density_of_states_mass_mₑ": 6.2, "effective_density_of_conduction_states_at_300_K_per_cm3": 3.8e+20, "distance_to_the_next_conduction_band_of_its_spin_eV": 0.37, "hole_mass_mₑ": 3.5, "hole_masses_by_direction_mₑ": {"in the ab plane": 4.7, "along c": 2.3}, "hole_density_of_states_mass_mₑ": 5.5, "effective_density_of_valence_states_at_300_K_per_cm3": 3.3e+20, "distance_to_the_next_valence_band_of_its_spin_eV": 0.19}, "structure": {"cell": {"a": 5.176, "c": 14.615}, "sites": [["Ta", "3a", 0, 0, 0], ["Nb", "3a", 0, 0, 0.4988], ["V", "3a", 0, 0, 0.3107], ["V", "3a", 0, 0, 0.8094], ["O", "9b", 0.0199, 0.3349, 0.069], ["O", "9b", 0.0344, 0.6759, 0.5749]], "relaxed_in": "r²SCAN+U (U = 1 eV on V)", "starting_structure": "a calculated one from the Alexandria database"}, "ground_state": {"method": "r²SCAN+U", "program": "dft", "energy_above_hull_meV_per_atom": 92, "magnetic_order": "antiferromagnetic"}, "notes_on_the_results": {"notes": ["The gap of these bands, 0.36 eV, is well under HSE06's, 1.33, but HSE06 can overstate the gaps of such compounds, so either may be the nearer.", "The real crystal may be a metal, without these band edges.", "The magnetic cell is twice as large as the crystal's primitive cell. That folds the bands, so the next band can be the same one, brought from another wavevector.", "The remaining notes are on the crystal's structure and ground state.", "In its magnetic order, a distortion strains the crystal by up to 1.5% and shifts atoms by up to 0.05 Å, which is averaged out in the structure that is given.", "The crystal has moments on Nb, which has no U, and in our tests on such compounds the gap in r²SCAN+U was typically a third of HSE06's."], "on_the_method": {"known_error": "We have no test on magnets or on bands as narrow as its electrons' and holes', whose masses depend strongly on the functional and the U, and whose real carriers often hop as small polarons."}}, "run_times": {"this_property": ["r²SCAN+U single point with band energies, 5 runs (20 atoms, 256 k-points, spin-polarised): from 66 s (bands at 1 k-point) to 2.2 min (bands at 320 k-points) on 16 vCPUs (AMD EPYC), summing to 8.6 min.", "BoltzTraP2, band interpolation and Boltzmann transport (20 atoms, 8 bands, 399 irreducible k-points): 5 s on 4 vCPUs (AMD EPYC).", "Together these used 2.3 vCPU-hours."]}}